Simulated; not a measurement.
{"formula": "La2Pt9In", "space_group": "Cmmm", "property": "optical response and colour of a metal", "method": {"name": "r²SCAN", "program": "dft", "known_error": "In our tests on 21 metals, its reflectance near 633 nm missed the measured one by 4 percentage points in the median, but by 19 to 28 in copper, TiN and AuAl₂, and in an earlier test by 38 in VN."}, "notes": ["The spectrum is that of independent particles, without local fields or spin–orbit coupling. The free electrons' damping isn't calculated, but taken as 0.1 eV. The transitions between bands are smeared by 0.1 eV, and their lifetimes, which would smooth peaks and dips, are left out.", "A reflectance is a flat surface's at normal incidence, and the colour is that of its mirror reflection in daylight. They and ε are means over polarisations. The film is free-standing and has that mean ε, and the sunlight is AM1.5G. The sphere is far smaller than the wavelength, and a value for a range is a mean over photon energy.", "r²SCAN misplaces the f levels of La, so the transitions from or to them are unreliable.", "The lowest plasmon is taken as the first energy at which ε₁ rises through zero with an ε₂ under 2, or under 5 if that zero is sharp. The strongest peak of energy loss can lie far higher. Over 8 eV ε₁ often grazes zero, so the plasmon can be many eV wide, and another zero could have counted. Its energy hasn't been tested against measurement."], "structure": {"cell": {"a": 5.463, "b": 9.4, "c": 8.937}, "sites": [["La", "4k", 0, 0, 0.2286], ["Pt", "2b", 0.5, 0, 0], ["Pt", "4e", 0.25, 0.25, 0], ["Pt", "4f", 0.25, 0.25, 0.5], ["Pt", "8n", 0, 0.328, 0.2501], ["In", "2c", 0.5, 0, 0.5]], "relaxed_in": "r²SCAN", "starting_structure": "a guess, made by putting other elements into a known structure and scaling its cell"}, "values": {"unscreened_plasma_energy_of_free_electrons_eV": 3.55, "least_unscreened_plasma_energy_over_polarisations_eV": 3.18, "polarisation_of_plasmon_and_onset": "along c", "lowest_plasmon_eV": 20.82, "interband_onset_eV": null, "reflectance_percent": {"450 nm": 57, "550 nm": 63, "633 nm": 63, "650 nm": 63}, "permittivity_at_633_nm": {"ε1": -4.2, "ε2": 26}, "interband_ε2": {"0.5 eV": 72, "0.75 eV": 57, "1 eV": 45, "1.25 eV": 40, "1.5 eV": 31, "2 eV": 26, "3 eV": 13, "5 eV": 6.8}, "plasmonic_quality_−ε1/ε2_at_633_nm": 0.16, "colour_CIELAB": {"L*": 83, "a*": -2, "b*": 5, "C*": 6}, "sunlight_absorbed_by_an_opaque_piece_percent": 37, "daylight_through_a_10_nm_film_percent": 19, "width_of_hyperbolic_range_eV": 0.0, "absorption_of_a_small_sphere_in_water_um2_per_um3": {"400 to 700 nm": 15, "700 to 1350 nm": 3.8}, "mean_interband_ε2_from_800_to_2500_nm": 47}, "ground_state": {"method": "r²SCAN", "program": "dft", "energy_above_hull_meV_per_atom": 0, "magnetic_order": "none"}, "notes_on_the_results": {"notes": ["The free electrons' plasma energy is 3.55 eV (3.7 along a, 3.2 along b and 3.8 along c). The plasmon is given for light polarised along c, where the crystal conducts best. That polarisation's ε₁ first rises through zero at 0.54 eV, but with an ε₂ of 110 that is too damped to count as a plasmon. The lowest zero that is sharp, or has little loss, is the plasmon at 20.82 eV.", "For light polarised along c, the ε₂ of the transitions between bands is already over 1 at 0.3 eV, the lowest energy that is looked at, so no onset is given. A clear window, in which it stays under 1 just above the plasmon, is looked for only where the plasmon lies under 5 eV.", "At 633 nm, by axis, ε is −1.7 + 28i along a, 5.6 + 30i along b and −16 + 21i along c. Depending on the polarisation, it reflects 60% along a, 58% along b and 72% along c, a contrast of 14 points.", "The absorption of a small sphere of it in water has no strong, clear peak between 0.5 and 5 eV, but rises to 73 μm² per μm³ by 5 eV. The sphere's plasmon needs ε₁ near −3.5 and a small ε₂.", "From 6.15 eV to 8 eV, the highest that is looked at, ε₁ is negative for one polarisation and positive for another, and that is the widest of several such stretches. But to count as hyperbolic it has to be larger in size than ε₂ in both, and no such range is 0.05 eV wide. Within that stretch it comes nearest at 6.76 eV, where ε is −0.16 + 4.8i along a, −1.3 + 5.3i along b and 0.94 + 4.4i along c."]}, "run_times": {"this_property": ["r²SCAN single point with independent-particle optics (12 atoms, 288 k-points, 144-point k-mesh for the optics, 236 bands, k·p interpolation between the k-points): 4.9 min on 4 vCPUs (Intel Xeon)."]}}